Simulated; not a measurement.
{"formula": "BaO", "space_group": "Pm-3n", "property": "band gap", "method": {"name": "HSE06, without phonons or spin–orbit coupling, but for the values that name the coupling", "program": "dft", "known_error": "In our tests on 150 semiconductors to which it gave 1 to 4 eV, HSE06 missed the measured gap by 0.3 eV on average, and was up to about 1 eV too narrow in ionic ones."}, "values": {"band_gap_eV": 2.1, "gap_type": "direct", "valence_top_at": "Γ", "conduction_bottom_at": "Γ", "least_direct_gap_eV": 2.1, "band_gap_with_spin_orbit_eV": 2.1}, "measured": ["Measured on BaO (rocksalt, Fm-3m): band gap 4.0 eV.", "Measured on BaO (NaCl type, Fm-3m): smallest direct gap 3.98 eV (single crystal, 2 K, direct gap at X point)."], "structure": {"cell": {"a": 7.282}, "sites": [["Ba", "6c", 0.25, 0, 0.5], ["O", "6d", 0.25, 0.5, 0]], "relaxed_in": "r²SCAN+rVV10", "starting_structure": "a calculated one from the Alexandria database"}, "ground_state": {"method": "r²SCAN+rVV10", "program": "dft", "energy_above_hull_meV_per_atom": 227, "band_gap_eV": 0.94, "magnetic_order": "none"}, "notes_on_the_results": {"notes": ["Spin–orbit coupling doesn't change the gap in r²SCAN on this structure, and so is taken not to change HSE06's.", "The remaining notes are on the crystal's structure and ground state.", "The crystal lies 227 meV per atom above another structure of this formula, a measured one (COD 9008599) in space group Fm-3m."]}, "run_times": {"this_property": ["HSE06 single point (12 atoms, 54 k-points): 11 s on 16 vCPUs (AMD EPYC).", "r²SCAN single point, 2 runs (12 atoms): 6 s (32 k-points) and 13 s (5×5×5 k-mesh) on 4 vCPUs (Intel Xeon).", "r²SCAN single point with band energies, 3 runs (12 atoms, 32 k-points): from 9 s (bands at 2 k-points) to 12 s (bands at 14 k-points) on 4 vCPUs (Intel Xeon), summing to 33 s.", "r²SCAN+SOC single point with band energies (12 atoms, 32 k-points, with a search for the band edges over many further k-points): 8 s on 16 vCPUs (Intel Xeon).", "Together these used 8.5 vCPU-minutes.", "Of these, the runs added for a study of the band edges with spin–orbit coupling (methods run: r²SCAN, r²SCAN+SOC) used 5.6 vCPU-minutes.", "A calculation may also rest on runs that weren't added for it."]}}